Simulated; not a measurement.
{"title": "On amorphous HfOF₂, one Hf atom takes 2 C₂H₅ in exchange for the surface's halide", "sort": "ligand exchange", "process": "A model of a step in thermal atomic layer etching. Materials and reagents are varied systematically, so this pair needn't be a known or workable etch.", "surface": "amorphous HfOF₂. The reacting atom is one of the top Hf atoms, chosen for its bonds to F. As prepared it has 6 F as neighbours, of which 1 F is terminal. But the starting surface here is a rebuilt form that a search found, 0.24 eV below the prepared one in r²SCAN+rVV10, in which the Hf atom has moved 2.1 Å and has 6 F and 1 O as neighbours.", "notation": "Each energy is that of its equation's right side less the left, so it's negative where energy is released. What isn't in square brackets is a gas.", "series": [{"series": "On fluorides and fluorinated surfaces, a metal atom takes 2 C₂H₅ in exchange for the surface's halide", "what_changes": "the surface", "here": "amorphous HfOF₂"}, {"series": "On amorphous HfOF₂, one Hf atom takes 2 of an anionic ligand in exchange for the surface's halide", "what_changes": "the ligand", "here": "C₂H₅"}, {"series": "On amorphous HfOF₂, one Hf atom takes one C₂H₅ after another", "what_changes": "their number", "here": 2}], "method": {"slab": "The slab is the lowest of 16 melts that were quenched within about 25 ps by the learned potential PET-MAD with D3(BJ). Both its sides were relaxed in r²SCAN+rVV10 before its lowest atoms were held. For this record DFT relaxed all but the 36 held atoms of the slab's 104 (Hf₂₆O₂₆F₅₂), in a periodic cell of 11.80 by 11.80 Å at 90° (1.39 nm²) that is 32.5 Å high.", "dft": "Plane-wave PAW DFT in our DFT code, with a cutoff of 570 eV (around which the plane waves fade out), the Γ point alone, Gaussian smearing of 0.02 eV and a dipole correction. Each gas is one molecule in a box, at the same cutoff. Structures were converged on r²SCAN+rVV10's own forces, to 0.03 eV/Å unless a doubt says otherwise, by our optimiser, in which a learned potential only chooses the next point. Each energy is then a single point with a search for lower electronic states, magnetic ones included. The values in HSE06-D3(BJ), rev-vdW-DF2, RPBE and ωB97M-V are such single points on r²SCAN+rVV10's structures, and not those methods' own minima or saddles. RPBE has no dispersion term, so can put a state that dispersion binds, as it does a large adsorbed molecule, far too high.", "search": "Each changed surface was searched with the potential PET-MAD-S 1.6, learned from r²SCAN without spin, with D3(BJ) added, in 144 to 624 relaxations from random starts, short hot dynamics, ligands placed anew and hops of anions. Only forms in which every ligand is whole and bonded to the reacting atom, and no other metal atom has moved by over 1.6 Å, were counted. Those counts include a deeper search, from new starts and with more moves of anions, for the surface with 2 C₂H₅ on its Hf atom and 2 F fewer and the surface without its Hf atom and 4 F. The vacancy was also searched without the limit on moves, which gained 0.1 eV at most. More starts were then made from these states' forms and their relatives' (with other ligands, or more or fewer, on this slab or a like one), and most were first relaxed and ranked with a second learned potential. Such a start led DFT to the given form of [the starting surface] and [the surface with 1 C₂H₅ on its Hf atom and 1 F fewer]. This record's counts and times leave out that ranking, and the starts that weren't kept. Molecules' shapes and spins were searched with the learned potential OrbMol-v2. DFT relaxed the lowest one or few of each, and its own lowest is given. A lower form may exist."}, "known_errors": ["This sort missed our check against the temperatures at which chlorosilanes and TiCl₄ begin to etch fluoride powders, which tests only an order. Over 17 cases, the energy of an atom's whole removal from one flat face in r²SCAN+rVV10 put 28 of 38 like pairs (74%) in the measured order, where the mark was 75% and chance gives 50%. Those cases rest on seven slabs, and no other ligand or sort of surface was tested.", "A search with twice the effort and another seed led DFT to a form of one of the changed surfaces over 0.1 eV lower in 11 of 46 repeated cases (by up to 1.33 eV). Those repeats were made without any deeper search. On halides, slabs with 1.5 to 2.1 times the atoms changed 12 cases' energies by 0.076 eV on average (2.1% of their mean size), and by at most 0.22. VASP, on the same structures and where it found the same total moments, changed 26 cases' energies by 0.035 eV on average (1.3% of their mean size), and by at most 0.18. A finer k-mesh changed 24 cases' energies by 0.007 eV on average (0.2% of their mean size), and by at most 0.08.", "With two or more ligands on the atom, one search alone can miss a far lower form. ", "Molecules and crystals passed our check of the changes between like cases, against measured or tabulated enthalpies, which include the vibrations that these energies lack. r²SCAN+rVV10's mean errors, with their shares of the enthalpies' mean size, were 0.17 eV (5%) for 19 sublimations of halides, 0.10 eV (9%) for 13 gaseous dimers and adducts, 0.31 eV (33%) for 9 gas reactions that each exchange two to four F for Cl (half of it from InF₃ alone) and 0.33 eV (35%) for 4 reactions that form gaseous acetylacetonates. In the first two groups its values mostly lie above the enthalpies. On r²SCAN+rVV10's structures the four shares were 4, 8, 50 and 52% in HSE06-D3(BJ); 11, 10, 39 and 46% in rev-vdW-DF2; 43, 42, 41 and 53% in RPBE; 4, 5, 35 and 24% in ωB97M-V.", "Energies are electronic ones, extrapolated to no smearing, with no zero-point, thermal or entropy terms and no spin–orbit coupling. They hold for this slab and coverage, and the slab's size wasn't varied for this case.", "These are differences between minima. No barrier was calculated, nor any decomposition of the ligands, and each gas is the one written molecule, though some would condense or form larger ones."], "doubts": ["An amorphous surface has many unlike sites, and this is one site of one small model."], "values": [{"quantity": "energy to take up the last ligand from its acid", "definition": "[the surface with 1 C₂H₅ on its Hf atom and 1 F fewer] + C₂H₆ → [the surface with 2 C₂H₅ on its Hf atom and 2 F fewer] + HF", "eV": {"HSE06-D3(BJ)": 2.31, "rev-vdW-DF2": 2.4, "ωB97M-V": 2.37}}, {"quantity": "energy for the atom to leave with its ligands", "definition": "[the surface with 2 C₂H₅ on its Hf atom and 2 F fewer] → [the surface without its Hf atom and 4 F] + HfF₂(C₂H₅)₂", "eV": {"r²SCAN+rVV10": 3.21, "HSE06-D3(BJ)": 2.77, "rev-vdW-DF2": 2.31, "RPBE": -0.16, "ωB97M-V": 3.31}, "agreement": "The 4 methods with dispersion agree on the sign, and span 1.00 eV, or 31% of r²SCAN+rVV10's value. RPBE, without dispersion, has the opposite sign to r²SCAN+rVV10."}, {"quantity": "energy for the atom to leave as its plain halide", "definition": "[the starting surface] → [the surface without its Hf atom and 4 F] + HfF₄", "eV": {"r²SCAN+rVV10": 3.19, "HSE06-D3(BJ)": 2.64, "rev-vdW-DF2": 2.25, "ωB97M-V": 3.29}}, {"quantity": "energy of the whole removal from this site", "definition": "[the starting surface] + 2 C₂H₆ → [the surface without its Hf atom and 4 F] + HfF₂(C₂H₅)₂ + 2 HF", "eV": {"r²SCAN+rVV10": 8.05, "HSE06-D3(BJ)": 7.27, "rev-vdW-DF2": 6.97, "ωB97M-V": 8.03}}, {"quantity": "energy to take up the last ligand from another reagent", "definition": "[the surface with 1 C₂H₅ on its Hf atom and 1 F fewer] + Zn(C₂H₅)₂ → [the surface with 2 C₂H₅ on its Hf atom and 2 F fewer] + ZnF(C₂H₅)", "eV": {"r²SCAN+rVV10": 1.16, "HSE06-D3(BJ)": 1.1, "rev-vdW-DF2": 1.13, "ωB97M-V": 1.11}}, {"quantity": "energy of the whole removal from this site by that reagent", "definition": "[the starting surface] + 2 Zn(C₂H₅)₂ → [the surface without its Hf atom and 4 F] + HfF₂(C₂H₅)₂ + 2 ZnF(C₂H₅)", "eV": {"r²SCAN+rVV10": 5.41, "HSE06-D3(BJ)": 4.83, "rev-vdW-DF2": 4.43, "ωB97M-V": 5.51}}], "notes": ["With 1 C₂H₅, 1 of the surface's own F has gone to a new site, and that state's energy includes this, on which the methods can differ much.", "In the search for the surface with 2 C₂H₅ on its Hf atom and 2 F fewer, the learned potential met a form 1.36 eV below its own lowest, in which a ligand broke up or bonded to another atom than a metal's, and which DFT didn't calculate. That potential is unreliable where electrons pass to such a metal: it put a hydride on ZrF₄ 2.2 eV lower with its H moved to an F, which in r²SCAN+rVV10 is 2.7 eV higher.", "With 2 C₂H₅, a form with a ligand on a neighbouring atom may lie lower.", "With 2 C₂H₅, 1 of the surface's own F has gone to a new site, and that state's energy includes this, on which the methods can differ much."], "states": {"about": "All of these are r²SCAN+rVV10's, unless a key names another method. An atom's number is its place in the cell, and a bonded neighbour is any atom within about 1.3 times the sum of the covalent radii. A slab's gap and edges are those of the whole thin slab at its k-points, surface states and underside included, so they aren't the material's own. Where a molecule has no bound empty level, its LUMO is a state of its box. The dipole is the whole cell's, and is positive where its positive end is on top. Numbers differ from state to state. Positions are those of the reacting atom, its ligands and their bonded neighbours, or of the atoms around a vacancy, with the vacuum along +z.", "each": [{"state": "the starting surface", "formula": "Hf₂₆O₂₆F₅₂", "other_starts_relaxed_by_dft_lie_higher_by_eV": [0.24], "bonded_neighbours_Å": {"Hf59": "F48 1.88, F13 2.02, F25 2.12, F28 2.12, F46 2.13, F42 2.18, O89 2.20"}, "bonds_that_tie_it_to_the_surface_Å": {"Hf59": [2.02, 2.12, 2.12, 2.13, 2.18, 2.2]}, "bader_charges_e": {"Hf59": 2.86}, "gap_eV": {"r²SCAN+rVV10": 4.99, "HSE06-D3(BJ)": 6.2}, "band_edges_from_the_vacuum_eV": {"r²SCAN+rVV10": {"highest_filled": -8.75, "lowest_empty": -3.75}, "HSE06-D3(BJ)": {"highest_filled": -9.54, "lowest_empty": -3.34}}, "dipole_e_Å": -0.16, "positions_Å": "F13 4.50 -0.51 15.27; F25 7.27 -3.07 15.65; F28 6.74 0.88 15.06; F42 4.94 -2.58 16.37; F46 8.11 -1.32 14.35; F48 6.92 -0.79 17.37; Hf59 6.40 -1.14 15.60; O89 5.67 -2.30 13.86"}, {"state": "the surface with 1 C₂H₅ on its Hf atom and 1 F fewer", "formula": "Hf₂₆C₂H₅O₂₆F₅₁", "other_starts_relaxed_by_dft_lie_higher_by_eV": [0.27, 0.59, 0.72, 1.0], "bonded_neighbours_Å": {"Hf58": "F13 2.04, F28 2.04, F46 2.13, F25 2.18, O88 2.12, C104 2.15, C105 2.62, H108 2.28"}, "bonds_that_tie_it_to_the_surface_Å": {"Hf58": [2.04, 2.04, 2.12, 2.13, 2.18]}, "ligands'_bonds_to_metal_atoms_Å": ["C₂H₅: C104–Hf58 2.15, C105–Hf58 2.62"], "rise_from_its_starting_place_Å": -0.09, "bader_charges_e": {"Hf58": 2.65, "C104": -0.43, "sum over the ligands": -0.4}, "gap_eV": {"r²SCAN+rVV10": 3.8, "HSE06-D3(BJ)": 4.92}, "dipole_e_Å": 0.23}, {"state": "the surface with 2 C₂H₅ on its Hf atom and 2 F fewer", "formula": "Hf₂₆C₄H₁₀O₂₆F₅₀", "other_starts_relaxed_by_dft_lie_higher_by_eV": [0.41, 0.55, 0.77, 0.92, 0.96, 1.05], "bonded_neighbours_Å": {"Hf57": "F11 2.04, F25 2.07, F47 2.15, O87 2.12, C103 2.18, C110 2.42, C104 2.66, H107 2.31"}, "bonds_that_tie_it_to_the_surface_Å": {"Hf57": [2.04, 2.07, 2.12, 2.15]}, "ligands'_bonds_to_metal_atoms_Å": ["C₂H₅: C103–Hf57 2.18, C104–Hf57 2.66", "C₂H₅: C110–Hf51 2.42, C110–Hf57 2.42"], "rise_from_its_starting_place_Å": -0.01, "bader_charges_e": {"Hf57": 2.59, "C103": -0.43, "C110": -0.56, "sum over the ligands": -0.97}, "gap_eV": {"r²SCAN+rVV10": 3.76, "HSE06-D3(BJ)": 4.83}, "band_edges_from_the_vacuum_eV": {"r²SCAN+rVV10": {"highest_filled": -6.54, "lowest_empty": -2.78}, "HSE06-D3(BJ)": {"highest_filled": -7.16, "lowest_empty": -2.33}}, "dipole_e_Å": 0.47, "positions_Å": "F11 4.28 -0.51 15.21; F25 6.71 0.92 15.07; F47 8.09 -1.72 14.77; Hf51 3.61 -2.55 14.76; Hf57 6.22 -1.03 15.59; O87 5.73 -2.33 13.99; C103 7.21 -0.79 17.51; C104 6.13 0.21 17.94; H105 8.17 -0.29 17.33; H106 7.38 -1.58 18.23; H107 5.33 0.38 17.18; H108 6.51 1.21 18.13; H109 5.58 -0.13 18.81; C110 5.02 -2.81 16.70; C111 6.20 -3.78 16.62; H112 4.11 -3.43 16.87; H113 5.04 -2.24 17.64; H114 7.16 -3.28 16.39; H115 6.04 -4.56 15.88; H116 6.41 -4.29 17.57"}, {"state": "C₂H₆", "formula": "C₂H₆", "bonded_neighbours_Å": {"H1": "C2 1.09"}, "bader_charges_e": {"H1": -0.02, "C2": 0.06}}, {"state": "HF", "formula": "HF", "bonded_neighbours_Å": {"H1": "F2 0.92"}, "bader_charges_e": {"H1": 0.72, "F2": -0.72}}, {"state": "the surface without its Hf atom and 4 F", "formula": "Hf₂₅O₂₆F₄₈", "other_starts_relaxed_by_dft_lie_higher_by_eV": [0.02, 0.18, 0.25, 0.31], "bonded_neighbours_Å": {"O84": "Hf52 2.00, Hf49 2.10, Hf50 2.25", "F23": "Hf49 1.91", "Hf52": "F45 1.90, F11 2.25, O84 2.00, O91 2.01, O81 2.18, O86 2.30", "F26": "Hf61 1.88", "Hf49": "F23 1.91, F5 2.12, O99 2.01, O85 2.07, O84 2.10, O98 2.19", "Hf61": "F26 1.88, F47 2.04, F34 2.06, F6 2.07, F33 2.09, F9 2.13, F17 2.20", "F44": "Hf70 1.89", "Hf54": "O81 2.01, O96 2.01, O99 2.02, O94 2.08, F24 2.04, F36 2.16"}, "gap_eV": {"r²SCAN+rVV10": 5.14, "HSE06-D3(BJ)": 6.32}, "dipole_e_Å": -0.27}, {"state": "HfF₂(C₂H₅)₂", "formula": "HfC₄H₁₀F₂", "other_starts_relaxed_by_dft_lie_higher_by_eV": [0.01], "bonded_neighbours_Å": {"Hf1": "F2 1.90, F3 1.90, C11 2.19, C4 2.19"}, "bader_charges_e": {"Hf1": 2.46, "F2": -0.71, "F3": -0.71, "C4": -0.47, "C11": -0.47}, "homo_lumo_gap_eV": {"r²SCAN+rVV10": 4.87, "HSE06-D3(BJ)": 5.84}, "positions_Å": "Hf1 7.11 8.91 7.77; F2 6.39 7.69 6.51; F3 6.25 10.59 7.91; C4 7.11 7.90 9.71; C5 8.09 6.72 9.67; H6 6.10 7.55 9.96; H7 7.39 8.60 10.51; H8 7.83 6.00 8.88; H9 8.10 6.15 10.61; H10 9.12 7.04 9.48; C11 9.22 9.29 7.35; C12 9.84 10.02 8.55; H13 9.33 9.89 6.44; H14 9.75 8.35 7.15; H15 9.34 10.97 8.75; H16 10.90 10.26 8.39; H17 9.79 9.43 9.46"}, {"state": "HfF₄", "formula": "HfF₄", "bonded_neighbours_Å": {"Hf1": "F5 1.89, F2 1.89, F4 1.89, F3 1.89"}, "bader_charges_e": {"Hf1": 2.78, "F5": -0.69}}, {"state": "Zn(C₂H₅)₂", "formula": "ZnC₄H₁₀", "bonded_neighbours_Å": {"Zn1": "C2 1.93, C9 1.93"}, "bader_charges_e": {"Zn1": 0.78, "C9": -0.31}}, {"state": "ZnF(C₂H₅)", "formula": "ZnC₂H₅F", "bonded_neighbours_Å": {"Zn1": "F2 1.74, C3 1.90"}, "bader_charges_e": {"Zn1": 0.99, "F2": -0.72, "C3": -0.27}}]}, "run_times": ["r²SCAN+rVV10 relaxation in our DFT code, with the learned potential PET-MAD choosing the steps, 26 runs (99 to 116 atoms): 48 to 488 s each on 16 vCPUs (AMD EPYC, AMD EPYC 9755, Intel Xeon, Intel Xeon 6975P-C).", "r²SCAN+rVV10 single point in our DFT code, with a search for lower electronic states, 26 runs (99 to 116 atoms): 113 to 523 s each on 16 vCPUs (AMD EPYC, AMD EPYC 9755, Intel Xeon, Intel Xeon 6975P-C).", "search for low forms with the learned potential PET-MAD and D3(BJ), 7 runs (99 to 116 atoms): 1,332 to 4,129 s each on 16 vCPUs (AMD EPYC).", "search for low forms with the learned potential PET-MAD and D3(BJ) (104 atoms): 1,740 s on 32 vCPUs (AMD EPYC).", "rev-vdW-DF2 single point in our DFT code, with a search for lower electronic states, 5 runs (99 to 116 atoms): 53 to 161 s each on 16 vCPUs (AMD EPYC, AMD EPYC 9755).", "RPBE single point in our DFT code, with a search for lower electronic states, 5 runs (99 to 116 atoms): 50 to 140 s each on 16 vCPUs (AMD EPYC, AMD EPYC 9755, Intel Xeon, Intel Xeon Platinum 8488C).", "HSE06-D3(BJ) single point in our DFT code, with a search for lower electronic states, 3 runs (104 to 116 atoms): 24 to 25 s each on one H100.", "ωB97M-V single point in our DFT code, with a search for lower electronic states, 3 runs (104 to 116 atoms): 55 to 66 s each on one H100.", "search for a molecule's low forms with the learned potential OrbMol-v2, 6 runs (2 to 17 atoms): 11 to 43 s each on 8 vCPUs (AMD EPYC, Intel Xeon).", "r²SCAN+rVV10 relaxation of a molecule in our DFT code, with the learned potential OrbMol-v2 choosing the steps, 7 runs (2 to 17 atoms): 12 to 55 s each on 16 vCPUs (AMD EPYC).", "r²SCAN+rVV10 single point of a molecule in our DFT code, with a search for lower electronic states, 7 runs (2 to 17 atoms): 32 to 105 s each on 8 vCPUs (AMD EPYC).", "rev-vdW-DF2 single point of a molecule in our DFT code, with a search for lower electronic states, 6 runs (2 to 17 atoms): 18 to 64 s each on 8 vCPUs (AMD EPYC).", "RPBE single point of a molecule in our DFT code, with a search for lower electronic states, 6 runs (2 to 17 atoms): 9 to 37 s each on 8 vCPUs (AMD EPYC).", "HSE06-D3(BJ) single point of a molecule in our DFT code, with a search for lower electronic states, 2 runs (2 to 8 atoms): 19 to 24 s each on 8 vCPUs (AMD EPYC).", "ωB97M-V single point of a molecule in our DFT code, with a search for lower electronic states, 2 runs (2 to 8 atoms): 65 to 66 s each on 8 vCPUs (AMD EPYC).", "HSE06-D3(BJ) single point in our DFT code, with a search for lower electronic states, 2 runs (99 atoms): 599 to 848 s each on 16 vCPUs (AMD EPYC, Intel Xeon).", "ωB97M-V single point in our DFT code, with a search for lower electronic states, 2 runs (99 atoms): 1,665 to 1,842 s each on 16 vCPUs (AMD EPYC).", "HSE06-D3(BJ) single point of a molecule in our DFT code, with a search for lower electronic states, 4 runs (5 to 17 atoms): 10 to 14 s each on one H200.", "ωB97M-V single point of a molecule in our DFT code, with a search for lower electronic states, 3 runs (9 to 17 atoms): 15 to 20 s each on one H200.", "ωB97M-V single point of a molecule in our DFT code, with a search for lower electronic states (5 atoms): 17 s on one H100."]}